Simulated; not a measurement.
{"formula": "AgZn2F6", "space_group": "C2/m", "property": "a calculation that gave no result", "of": {"calculation": "magnetocrystalline anisotropy", "settings": {"functional": "r2SCAN", "self-consistent": false}}, "method": {"name": "magnetocrystalline anisotropy, for the crystal as relaxed in r²SCAN", "program": "dft"}, "notes": ["The remaining notes are on the crystal's structure and ground state.", "r²SCAN can choose the wrong magnetic order, or give one to a crystal that really has none."], "caution": "The crystal's structure or ground state is in some doubt; see the notes after the results.", "structure": {"cell": {"a": 5.216, "b": 9.223, "c": 4.712, "beta": 93.6}, "sites": [["Ag", "2a", 0, 0, 0], ["Zn", "4h", 0, 0.3301, 0.5], ["F", "4i", 0.3361, 0, 0.2677], ["F", "8j", 0.1916, 0.1751, 0.7278]], "relaxed_in": "r²SCAN", "starting_structure": "a calculated one from the Alexandria database"}, "ground_state": {"method": "r²SCAN", "program": "dft", "energy_above_hull_meV_per_atom": 44, "magnetic_order": "antiferromagnetic"}, "notes_on_the_results": {"notes": ["The anisotropy is not settled, since second variation couldn't be solved, and self-consistent runs alone aren't made for an order of so low a symmetry. The finest k-mesh has 75 points, with a smearing of 0.05 eV.", "The remaining notes are on the crystal's structure and ground state.", "The crystal's relaxation began in space group P-31m with 9 atoms in the primitive cell, and didn't keep that symmetry.", "Against the structure on which the magnetic orders were first compared, the lowest one's relaxation strains the crystal by up to 3.6% and shifts atoms by up to 0.08 Å.", "Without a U, the gap in r²SCAN of a compound with moments on an open d shell can be several times too narrow."]}, "run_times": {"this_calculation": ["r²SCAN single point with force-theorem magnetic anisotropy, stopped by an error (18 atoms, 75 k-points, spin-polarised): 35 s on 16 vCPUs (AMD EPYC).", "r²SCAN single point (18 atoms, 75 k-points, spin-polarised): 13 s on 16 vCPUs (AMD EPYC).", "pymatgen, Ewald sums of magnetic dipoles: 1 s on 4 vCPUs (AMD EPYC).", "Together these used 13 vCPU-minutes."]}}